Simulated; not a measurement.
{"formula": "UOs3", "space_group": "Pm-3m", "property": "electric field gradients and quadrupole couplings", "method": {"name": "r²SCAN", "program": "dft", "known_error": "These runs use's own PAW data, which differ from the ground state's."}, "notes": ["The gradients are for atoms at rest. Vzz is the tensor's principal value of largest size. A coupling is the size of eQVzz/h, for the isotope's tabulated quadrupole moment Q (Stone, IAEA, INDC(NDS)-0833, 2021).", "Spin–orbit coupling is left out, which can move the gradients at and beside U and Os. In our tests it moved some heavy elements' by next to nothing, and Bi's in Bi₂Se₃ by over half.", "We haven't compared a gradient at Os with measurement, so the known error doesn't cover it.", "The remaining notes are on the crystal's structure and ground state.", "DFT can miss strong correlation in the 5f bands of uranium, so the real states at the Fermi level may be quite different."], "values": {"sites": {"U": {"Vzz_1e21_V_per_m2": 0.0}, "Os": {"Vzz_1e21_V_per_m2": -12.5, "asymmetry": 0.0, "Vzz_axis": "along ⟨100⟩", "isotope": "189Os", "quadrupole_coupling_size_MHz": 260, "highest_NQR_line_MHz": 130}}}, "structure": {"cell": {"a": 4.005}, "sites": [["U", "1a", 0, 0, 0], ["Os", "3c", 0, 0.5, 0.5]], "relaxed_in": "r²SCAN", "starting_structure": "a calculated one from the Open Quantum Materials Database"}, "ground_state": {"method": "r²SCAN", "program": "dft", "energy_above_hull_meV_per_atom": 0, "magnetic_order": "none"}, "notes_on_the_results": {"notes": ["Among the atoms of Os, Vzz lies along 3 different directions.", "By Löwdin's projections in the DFT code, Os's d orbitals hold 6.83 electrons, and dxy + dx²−y² − (dxz + dyz)/2 − dz² is +0.02, with z along the axis of Vzz. These counts move charge from anions to cations, so they compare only between sites with like neighbours, and to about 0.03 electron. A positive imbalance makes Vzz more positive, but uneven p orbitals, which aren't counted, often outweigh it."]}, "run_times": {"this_property": ["r²SCAN single point with electric field gradients (4 atoms, 16,384 k-points): 81 s on 4 vCPUs (Intel Xeon).", "r²SCAN single point with electric field gradients on a coarser k-mesh as a check (4 atoms, 6,912 k-points): 81 s on 4 vCPUs (Intel Xeon).", "r²SCAN single point (4 atoms, 3,456 k-points): 23 s on 4 vCPUs (Intel Xeon).", "Together these used 12 vCPU-minutes."]}}